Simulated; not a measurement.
{"formula": "La5Mg4Al", "space_group": "P4/mmm", "property": "magnetic moments under pressure", "method": {"name": "r²SCAN, from cells of slightly less and more volume with the shape and atoms relaxed, at 0 K", "program": "dft", "known_error": "In our tests of r²SCAN on three strongly magnetic metals, the net moment's fall with pressure was within 12% of the measured one in two of them, but three times too small in YFe₂, and in 29 crystals whose d ln m/d ln V was 1 or more, another meta-GGA found no magnetic order in half, and typically differed by a factor of two in the rest."}, "caution": "The crystal's structure or ground state is in some doubt; see the notes after the results.", "structure": {"cell": {"a": 3.915, "c": 20.087}, "sites": [["La", "1a", 0, 0, 0], ["La", "2g", 0, 0, 0.2039], ["La", "2g", 0, 0, 0.4101], ["Mg", "2h", 0.5, 0.5, 0.1016], ["Mg", "2h", 0.5, 0.5, 0.3047], ["Al", "1d", 0.5, 0.5, 0.5]], "relaxed_in": "r²SCAN", "starting_structure": "a calculated one from the Alexandria database"}, "values": {"log_moment_slope_with_log_volume": 3.22, "hydrostatic_bulk_modulus_GPa": 35.7}, "ground_state": {"method": "r²SCAN", "program": "dft", "energy_above_hull_meV_per_atom": 17, "magnetic_order": "ferromagnetic", "kind_of_order_is_decided_in_this_method": false}, "notes_on_the_results": {"notes": ["With 2% less and more volume (steps of 0.02 in ln V), and the shape and atoms relaxed, in the same magnetic order, the pressure changes by +0.74 and −0.69 GPa, which is a bulk modulus of 35.7 GPa. Each 1% of volume changes a by 0.32% and c by 0.37%.", "The integral of the spin density's size, which is 0.10 μB per atom, changes by −7.32% when squeezed and by +5.55% when stretched, so d ln m/d ln V is 3.22. The net moment changes by −0.037 and +0.022 μB per formula unit.", "The remaining notes are on the crystal's structure and ground state.", "The magnetic order is undecided, since a rougher run with opposed spins, which are slight within the atomic spheres, ended near or below parallel spins and wasn't followed up. DFT often gives a metal weak moments that the real one lacks, so this one's may not be real."]}, "run_times": {"this_property": ["r²SCAN relaxation in a fixed cell, 5 runs (10 atoms, 324 k-points, spin-polarised): from 22 s (1 step) to 81 s (3 steps) on 16 vCPUs, summing to 4.0 min."]}}